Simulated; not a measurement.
{"formula": "CdIn2S4", "space_group": "Fd-3m", "property": "relaxed structure and ground state", "method": {"name": "PBE0", "program": "dft", "in_general": "The crystal is relaxed with density functional theory in a plane-wave PAW code, using PBE0, a hybrid functional with a quarter of exact exchange, with spin. DFT starts from a learned potential's guess (PET-MAD or PET-OMat) where that lies near the starting structure, and from the starting structure too where the guess goes far. A few collinear magnetic orders are tried wherever a moment survives, and the relaxation keeps the starting symmetry unless such an order lowers it. All this is at 0 K, for perfectly ordered crystals, without zero-point energy, spin–orbit coupling, a Hubbard U or long-range dispersion forces. Here r²SCAN relaxes each crystal first and searches its magnetic orders. PBE0 then relaxes it again on a coarser k-mesh, and its energy is corrected to the usual mesh by the change that r²SCAN shows between the two. In HSE06, where we tested it, that leaves an error of about 2 meV per atom in an insulator, and up to 20 in a metal. Where both functionals give a crystal no moments and a gap of over 0.15 eV, and r²SCAN shows that the coarser mesh displaces its structure, that is corrected in the same way.", "caveats": ["It is calculated as a normal spinel, with all the Cd on the tetrahedral sites. Real samples can be partly inverted."]}, "values": {"volume_Å3_per_atom": 23.12, "density_g_per_cm3": 4.83, "formation_energy_eV_per_atom": -0.752, "band_gap_eV": 2.91, "least_direct_gap_eV": 3.04, "magnetic_order": "none"}, "structure": {"origin_choice": 2, "cell": {"a": 10.899}, "sites": [["Cd", "8a", 0.125, 0.125, 0.125], ["In", "16d", 0.5, 0.5, 0.5], ["S", "32e", 0.2599, 0.2599, 0.2599]], "relaxed_in": "PBE0", "starting_structure": "a measured one from the Crystallography Open Database", "before_relaxation": {"space_group": "Fd-3m", "origin_choice": 2, "cell": {"a": 10.797}, "sites": [["Cd", "8a", 0.125, 0.125, 0.125], ["In", "16d", 0.5, 0.5, 0.5], ["S", "32e", 0.261, 0.261, 0.261]]}}, "measured": ["Measured at an unlisted temperature: a = 10.797 Å (Hahn and Klingler, Zeitschrift für anorganische und allgemeine Chemie, 1950; COD 9012323). The relaxed volume is 2.9% larger. In the measured cell, the relaxed fractional coordinates put every atom within 0.03 Å of its measured place."], "notes_on_the_results": {"notes": ["Relaxed CdIn₂S₄: space group Fd-3m, 14 atoms in the primitive cell, 23.12 Å³ per atom, 4.83 g/cm³", "Neighbours: Cd has 4 S at 2.55 Å [CdS₄ tetrahedron]. In has 6 S at 2.62 Å [InS₆ octahedron, angles 85 to 95°]. S has 1 Cd at 2.55 Å and 3 In at 2.62 Å. The shortest In–In distance is 3.85 Å.", "Formation energy: −0.752 eV per atom, from hcp Cd (space group P6_3/mmc), tetragonal In (space group I4/mmm) and orthorhombic S₈ (space group Fddd).", "Magnetism: no moments.", "r²SCAN had relaxed the crystal to 23.24 Å³ per atom.", "Band gap (PBE0): 2.91 eV, indirect, from a point near k = (0.6, 0.6, 0) to Γ. The least direct gap is 3.04 eV, at Γ. On this structure r²SCAN's gap is 1.81 eV, and its least direct gap is 1.92 eV. Here k is in the reciprocal axes of the conventional cell."]}, "run_times": {"this_calculation": ["r²SCAN single point, 4 runs (14 atoms): from 4 s (16 k-points) to 15 s (3×3×3 k-mesh, spin-polarised) on 4 vCPUs, summing to 29 s.", "r²SCAN relaxation (14 atoms, 3×3×3 k-mesh, 4 steps): 10 s on 4 vCPUs (AMD EPYC).", "PBE0 relaxation (14 atoms, 16 k-points, 4 steps): 62 s on 16 vCPUs (AMD EPYC).", "r²SCAN single point with band energies, 2 runs (14 atoms, 3×3×3 k-mesh): 4 s (bands at 9 k-points) and 11 s (bands at 21 k-points) on 4 vCPUs (AMD EPYC).", "PBE0 single point with band energies (14 atoms, 3×3×3 k-mesh, bands at 1 k-point): 28 s on 16 vCPUs (AMD EPYC).", "Together these used 28 vCPU-minutes."]}}